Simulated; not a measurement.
{"formula": "Zr3Al3C5", "space_group": "P6_3/mmc", "property": "vacancy", "of": {"defect": "Al vacancy", "site": ["Al", "4f", "1/3", "2/3", 0.1774], "charge": 0}, "method": {"name": "r²SCAN supercell, relaxed in a fixed cell", "program": "dft", "known_error": "In 25 pure metals the vacancy's energy was 0.3 eV from the measured one on average and up to 1.1 eV off; no alloy or metallic compound was checked, and of magnetic compounds only two oxides, whose O vacancies were 0.3 and 0.9 eV too high."}, "notes": ["It is in a supercell of 154 atoms that repeats every 8.9 Å.", "In the compound the chemical potential of Al is at most its element's, and wherever it is lower, the vacancy costs less by as much.", "An element's sites are numbered in the order in which the structure lists them."], "values": {"formation_energy_with_its_atom_put_in_its_element_eV": 3.13, "the_same_with_no_atom_moved_eV": 5.52, "element_as": "fcc Al (space group Fm-3m)", "change_of_net_moment_muB": 0.0}, "structure": {"cell": {"a": 3.348, "c": 27.636}, "sites": [["Zr", "2a", 0, 0, 0], ["Zr", "4f", "1/3", "2/3", 0.5955], ["Al", "2b", 0, 0, 0.25], ["Al", "4f", "1/3", "2/3", 0.1774], ["C", "2c", "1/3", "2/3", 0.25], ["C", "4e", 0, 0, 0.1525], ["C", "4f", "1/3", "2/3", 0.0502]], "relaxed_in": "r²SCAN", "starting_structure": "a calculated one from the Materials Project"}, "ground_state": {"method": "r²SCAN", "program": "dft", "energy_above_hull_meV_per_atom": 0, "magnetic_order": "none"}, "notes_on_the_results": {"notes": ["Of the sites that DFT relaxed, the cheapest is Al2.", "Relaxing moves the nearest atoms: 4 C by 0.12 Å outwards on average. The distances that shorten by 0.4 Å or more, to under 3.6 Å, are 3 Al–C from 2.70 to 2.28 Å.", "A learned potential (PET-OMat) gave DFT its first guess, and found no other low minimum by pushing the atoms around this vacancy. From the undistorted crystal, DFT reached the same energy. A further site was relaxed only with that potential, which puts Al1 higher, though it can misrank them."]}, "run_times": {"this_property": ["Choice of a supercell: 1 s on 16 vCPUs (AMD EPYC).", "The learned potential PET-OMat, relaxations of a supercell with a vacancy (153 atoms, 2 defect positions): 71 s on 16 vCPUs (Intel Xeon).", "r²SCAN relaxation in a fixed cell, 3 runs (9 k-points): from 4.9 min (154 atoms, 5 steps) to 29 min (153 atoms, 14 steps) on 16 vCPUs (AMD EPYC), summing to 39 min.", "r²SCAN single point, 9 runs: from 5 s (22 atoms, 63 k-points) to 54 min (153 atoms, 147 k-points) on 16 vCPUs, summing to 2.0 h.", "Together these used 42 vCPU-hours.", "Its runs, timed or not, include those on the perfect crystal, but not any shared ones behind its element's energy."]}}